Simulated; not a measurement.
{"formula": "C12H12Cl2N2O3", "space_group": "P-1", "property": "Bader charges", "method": {"name": "r²SCAN+rVV10, with Bader's analysis of the density", "program": "our DFT code", "known_error": "In our tests on over 100 crystals, our DFT code's and VASP's mean charges of an element differed by 0.01 e in the median, and by about 0.3 e at most, in perchlorates, where our DFT code's match a calculation with all the electrons."}, "notes": ["Sites are numbered by element in the order of the structure's list, and are given only where an element's atoms differ by 0.05 e or more.", "A Bader charge is not an oxidation state: in a salt it's usually smaller, and in an alloy it also counts how the atoms share the space.", "Our own script averages the atoms' charges, and gives any maximum of the density on a bond between two like atoms of a non-metal or metalloid to those atoms.", "The remaining notes are on the crystal's structure and ground state.", "In a crystal of molecules, the gap in r²SCAN+rVV10 was typically 35 to 45% narrower than by G₀W₀ in our tests."], "structure": {"cell": {"a": 8.481, "b": 9.352, "c": 9.811, "alpha": 118, "beta": 107.84, "gamma": 95.62}, "sites": [["C", "2i", 0.0179, 0.3535, 0.1673], ["C", "2i", 0.0369, 0.7157, 0.7517], ["C", "2i", 0.0527, 0.1854, 0.685], ["C", "2i", 0.0707, 0.3305, 0.4107], ["C", "2i", 0.1322, 0.8962, 0.3748], ["C", "2i", 0.18, 0.4703, 0.2514], ["C", "2i", 0.1919, 0.1829, 0.8175], ["C", "2i", 0.2339, 0.4471, 0.4942], ["C", "2i", 0.2882, 0.5176, 0.4137], ["C", "2i", 0.351, 0.0371, 0.3432], ["C", "2i", 0.3653, 0.0912, 0.2244], ["C", "2i", 0.3732, 0.2703, 0.8512], ["H", "2i", 0.0627, 0.6851, 0.9604], ["H", "2i", 0.1216, 0.8055, 0.5637], ["H", "2i", 0.1609, 0.8104, 0.8161], ["H", "2i", 0.3011, 0.1882, 0.2311], ["H", "2i", 0.316, 0.483, 0.6208], ["H", "2i", 0.308, 0.9848, 0.0948], ["H", "2i", 0.3849, 0.3978, 0.8759], ["H", "2i", 0.3975, 0.1434, 0.4735], ["H", "2i", 0.4138, 0.6091, 0.4765], ["H", "2i", 0.4018, 0.1974, 0.7415], ["H", "2i", 0.4214, 0.9456, 0.3432], ["H", "2i", 0.5016, 0.1402, 0.2549], ["O", "2i", 0.169, 0.9577, 0.2876], ["O", "2i", 0.1687, 0.1118, 0.8891], ["O", "2i", 0.2434, 0.9062, 0.497], ["N", "2i", 0.0075, 0.2564, 0.4854], ["N", "2i", 0.1099, 0.2573, 0.6142], ["Cl", "2i", 0.2501, 0.5587, 0.1516], ["Cl", "2i", 0.4666, 0.718, 0.9736]], "relaxed_in": "r²SCAN+rVV10", "starting_structure": "a measured one from the Crystallography Open Database"}, "values": {"mean_charges_e": {"C": 0.35, "H": 0.11, "O": -1.18, "N": -0.7, "Cl": -0.27}, "charges_of_unlike_sites_e": {"C1": 0.04, "C2": 0.01, "C3": 0.53, "C4": 0.38, "C5": 1.62, "C6": 0.04, "C7": 1.09, "C8": -0.01, "C9": 0.01, "C10": 0.43, "C11": 0.01, "C12": 0.07, "H1": 0.1, "H2": 0.51, "H3": 0.09, "H4": 0.04, "H5": 0.1, "H6": 0.04, "H7": 0.11, "H8": 0.03, "H9": 0.08, "H10": 0.1, "H11": 0.05, "H12": 0.02, "O1": -1.13, "O2": -1.17, "O3": -1.23, "N1": -0.76, "N2": -0.65}, "mean_basin_volumes_Å3": {"C": 9.1, "H": 6.0, "O": 15.5, "N": 12.1, "Cl": 29.2}}, "ground_state": {"method": "r²SCAN+rVV10", "program": "our DFT code", "energy_above_hull_meV_per_atom": 325, "magnetic_order": "none"}, "notes_on_the_results": {"notes": ["The remaining notes are on the crystal's structure and ground state.", "Its volume ends 8% smaller than in the measured structure from which it began. The calculation leaves out thermal and zero-point expansion."]}, "run_times": {"this_property": ["Our DFT code, r²SCAN+rVV10 single point with Bader charges (62 atoms, 64 k-points): 40 s on 16 vCPUs (AMD EPYC)."]}}